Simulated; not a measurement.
{"formula": "CsRb2I2Br", "space_group": "I4/mmm", "property": "spin–orbit splittings at the band edges", "method": {"name": "r²SCAN with spin–orbit coupling", "program": "dft", "known_error": "In our tests on 11 semiconductors with no atom heavier than tellurium, r²SCAN's split-off energies were typically 5% under the measured ones (in Carrier and Wei, arXiv:cond-mat/0403409), while its gaps are usually too narrow, and its spin splittings have had only one test against measurement (Sakano et al., arXiv:1205.3005)."}, "notes": ["The bands, and so the gap, were made self-consistent with spin–orbit coupling, with no atom moved.", "The crystal has an inversion, which with time reversal keeps every level twofold, so no band's spins are split.", "The remaining notes are on the crystal's structure and ground state.", "The gap of a halide in r²SCAN+rVV10 is typically 25 to 35% too narrow, by our tests.", "With spin–orbit coupling a gap in r²SCAN+rVV10 is usually too narrow, so it needn't be nearer the real one than the gap without."], "caution": "Some of these results are doubtful; see the notes after them.", "structure": {"cell": {"a": 5.139, "c": 21.857}, "sites": [["Cs", "2a", 0, 0, 0], ["Rb", "4e", 0, 0, 0.3389], ["I", "4e", 0, 0, 0.1717], ["Br", "2b", 0, 0, 0.5]], "relaxed_in": "r²SCAN+rVV10", "starting_structure": "a calculated one, made by putting other elements into a structure from the Materials Project or the Crystallography Open Database and relaxing it with the learned potential PET-OMat"}, "values": {"r²SCAN_gap_without_the_coupling_eV": 4.5, "r²SCAN_gap_with_the_coupling_eV": 4.19, "valence_top_at": "Γ", "conduction_bottom_at": "Γ", "valence_spin_splitting_meV": 0, "valence_spin_splitting_coefficient_α_eV_Å": 0, "conduction_spin_splitting_meV": 0, "conduction_spin_splitting_coefficient_α_eV_Å": 0}, "ground_state": {"method": "r²SCAN+rVV10", "program": "dft", "energy_above_hull_meV_per_atom": 24, "magnetic_order": "none"}, "notes_on_the_results": {"notes": ["Without the coupling, the valence edge at Γ has three levels within 60 meV. With it, the second pair of levels there lies 60 meV lower than the first, and the third 211 meV lower. The closest fit to one threefold level has a split-off energy of 174 meV. That doesn't count as a value, since without the coupling another level lies only 138 meV beyond them, and may be among those pairs.", "Without the coupling, the conduction edge isn't a threefold level that lies clear of the other bands, so it gets no split-off energy."]}, "run_times": {"this_property": ["r²SCAN single point, 2 runs (6 atoms): 7 s (75 k-points) and 7 s (128 k-points) on 4 vCPUs (Intel Xeon).", "r²SCAN single point with band energies, 2 runs (6 atoms, 75 k-points): 6 s (bands at 3 k-points) and 11 s (bands at 49 k-points) on 4 vCPUs (Intel Xeon).", "r²SCAN+SOC single point with band energies (6 atoms, 75 k-points, with a search for the band edges over many further k-points): 5 s on 16 vCPUs (AMD EPYC).", "Together these used 3.4 vCPU-minutes."]}}